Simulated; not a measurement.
{"formula": "MnCo3Pt4", "space_group": "Pmma", "property": "orbital make-up of the electronic states", "method": {"name": "r²SCAN, with Löwdin's projections of the states", "program": "our DFT code", "known_error": "In our tests on 61 crystals, our DFT code and VASP agreed within 0.05 eV on a centre and 1 point on a share nine times in ten, but another choice of orbitals often changes a share by 10 to 60% of itself, and typically moves a centre by 0.1 eV, or by 0.3 for an early metal's d and 0.7 for a metal's p."}, "notes": ["Our DFT code projects the states on free atoms' orbitals, made orthogonal by Löwdin's method, and our own script averages over energy, so counts and shares are approximate.", "A shell's centre is the mean energy of the middle 80% of its filled states, over all its element's atoms, and its marks are the means around their 10% and 90% points. Its count includes its share of the bonds, so a formally empty shell has one too.", "Energies are from the Fermi level, and states are counted down to −12 eV. A shell may have gaps between its marks, so its centre is a mean and needn't be a level. Weight in a distant band can pull a mark far out, and the centre too.", "Densities of states are of both spins, and are converged to about 5%, except beside narrow peaks and in dips. Those at the Fermi level are averaged over about 0.1 eV, so beside a steep edge they take in its tail.", "The rest of the states lies in shells that aren't named, such as most elements' outer s, or in no orbital, as between the atoms. Most metals' empty p shells aren't projected on, so their neighbours' counts and shares take in part of that weight.", "These states are calculated without spin–orbit coupling, which would split Pt 5d.", "The remaining notes are on the crystal's structure and ground state.", "r²SCAN puts the magnetic metals Cr, Fe and Co too low in energy beside many of their compounds, so one that has been made can seem unstable, most of all where that element is among its competing phases.", "r²SCAN can give a metal moments that are too large, or that the real one lacks, and can choose the wrong order."], "structure": {"cell": {"a": 8.743, "b": 5.401, "c": 4.634}, "sites": [["Mn", "2a", 0, 0, 0], ["Co", "2b", 0, 0.5, 0], ["Co", "2e", 0.25, 0, 0.3491], ["Co", "2f", 0.25, 0.5, 0.3333], ["Pt", "4h", 0, 0.2535, 0.5], ["Pt", "4k", 0.25, 0.253, 0.8489]], "relaxed_in": "r²SCAN", "starting_structure": "a calculated one from the Alexandria database"}, "values": {"filled_shells": {"Mn 3d": {"electrons_per_atom": 5.6, "centre_eV": -2.63, "lower_mark_eV": -5.1, "upper_mark_eV": -0.8}, "Co 3d": {"electrons_per_atom": 7.6, "centre_eV": -2.61, "lower_mark_eV": -5.0, "upper_mark_eV": -0.6}, "Pt 5d": {"electrons_per_atom": 9.0, "centre_eV": -3.64, "lower_mark_eV": -5.9, "upper_mark_eV": -1.1}}, "states_at_the_fermi_level_per_eV_per_atom": 0.54, "mean_states_per_eV_per_atom_in_ranges_from_the_fermi_level": {"−1.5 to 0 eV": 1.29, "−0.3 to 0 eV": 0.73, "0 to 0.3 eV": 0.48, "0 to 1.5 eV": 0.73}, "shares_at_the_fermi_level_percent": {"Co 3d": 45, "Pt 5d": 28, "Mn 3d": 8, "the rest": 19}, "states_at_the_fermi_level_per_eV_per_atom_of_its_element": {"Mn 3d": 0.33, "Co 3d": 0.65, "Pt 5d": 0.3}}, "ground_state": {"method": "r²SCAN", "program": "our DFT code", "energy_above_hull_meV_per_atom": 61, "magnetic_order": "ferromagnetic"}, "notes_on_the_results": {"notes": ["Within 1.5 eV of the Fermi level the density of states, per eV and atom and averaged over about 0.1 eV, is highest (1.75) at −1.10 eV. Within 1.5 eV of the Fermi level it is lowest (0.46) at +0.25 eV."]}, "run_times": {"this_property": ["Our DFT code, r²SCAN single point with density of states (16 atoms, 224 k-points, 1,344-point k-mesh for the density of states, spin-polarised): 2.7 min on 16 vCPUs (Intel Xeon)."]}}